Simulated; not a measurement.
{"formula": "TlAuTc2O8", "space_group": "C2/m", "property": "effective masses", "method": {"name": "r²SCAN+rVV10 without spin–orbit coupling or phonons, as the bare bands' conductivity masses, averaged over each edge's carriers at 300 K", "program": "The DFT code and BoltzTraP2 26.3.1", "known_error": "In our tests against HSE06 with spin–orbit coupling, r²SCAN's mean masses were 8% off for the electrons of 12 semiconductors and 13% off for the holes of nine, which were mostly too light."}, "notes": ["A carrier's mass is the harmonic mean over directions.", "The distance to the next band is the least at one k-point, among the states within 0.1 eV of the edge.", "Spin–orbit coupling on its heavy atoms can change the masses markedly.", "Coordinates of k are in the reciprocal axes of the conventional cell.", "The remaining notes are on the crystal's structure and ground state.", "With spin–orbit coupling a gap in r²SCAN+rVV10 is usually too narrow, so it needn't be nearer the real one than the gap without."], "caution": "The crystal's structure or ground state is in some doubt; see the notes after the results.", "values": {"electron_mass_mₑ": 2.9, "electron_masses_by_direction_mₑ": {"along b": 1.4, "at 8° from a": 4.0, "at 8° from the normal to the ab plane": 30}, "electron_density_of_states_mass_mₑ": 8.0, "effective_density_of_conduction_states_at_300_K_per_cm3": 5.6e+20, "conduction_bottom_at": "near k = (0, 0.44, 0.5)", "distance_to_the_next_conduction_band_eV": 0.27, "hole_mass_mₑ": 2.3, "hole_masses_by_direction_mₑ": {"along b": 0.86, "at 2° from c": 9.3, "at 2° from the normal to the bc plane": 42}, "hole_density_of_states_mass_mₑ": 5.9, "effective_density_of_valence_states_at_300_K_per_cm3": 3.6e+20, "valence_top_at": "zone-boundary point k = (0.5, 0.5, −0.5)", "distance_to_the_next_valence_band_eV": 1.4}, "structure": {"cell": {"a": 10.956, "b": 5.568, "c": 6.776, "beta": 113.43}, "sites": [["Tl", "2a", 0, 0, 0], ["Au", "2d", 0, 0.5, 0.5], ["Tc", "4i", 0.2099, 0, 0.6883], ["O", "4i", 0.1775, 0, 0.4182], ["O", "4i", 0.3776, 0, 0.8306], ["O", "8j", 0.1351, 0.2489, 0.7494]], "relaxed_in": "r²SCAN+rVV10", "starting_structure": "a calculated one from the Alexandria database"}, "ground_state": {"method": "r²SCAN+rVV10", "program": "dft", "energy_above_hull_meV_per_atom": 75, "magnetic_order": "none"}, "notes_on_the_results": {"notes": ["The remaining notes are on the crystal's structure and ground state.", "In our tests on compounds of Rh, Ir, Pd, Pt or Au with oxygen or a halogen, so narrow a gap in r²SCAN+rVV10 was typically 45 to 65% narrower than HSE06's, which may itself be too wide."]}, "run_times": {"this_property": ["r²SCAN+rVV10 single point with band energies, 5 runs (12 atoms, 120 k-points): from 5 s (bands at 85 k-points) to 13 s (bands at 261 k-points) on 16 vCPUs, summing to 50 s.", "r²SCAN+rVV10 single point with band energies (12 atoms, 120 k-points, bands at 1 k-point): 6 s on 4 vCPUs (AMD EPYC).", "BoltzTraP2, band interpolation and Boltzmann transport (12 atoms, 3 bands, 591 irreducible k-points): 8 s on 4 vCPUs (AMD EPYC).", "Together these used 14 vCPU-minutes."]}}